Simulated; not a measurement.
{"formula": "Y5Cu2Sb", "space_group": "I4/mcm", "property": "relaxed structure and formation energy", "method": {"name": "r²SCAN", "program": "dft", "known_error": "On alloys and other crystals with few anions or none in our tests, it missed measured formation enthalpies by 0.05 eV per atom and volumes by 1.5% on average. Its competing phases and elements may have used any of our builds. Put on one zero, their energies agreed within 0.13 meV per atom in nine of ten, but about one magnetic run in fifty ended in another state."}, "notes": ["A learned potential took the relaxation's first steps, and DFT finished it. No distortion of lower symmetry was looked for, except any that an order of spins or orbitals brings, so the crystal may be unstable against one.", "The values with spin–orbit coupling rest on a further run, with no atom moved. All the others leave it out.", "The hull is built from a list of measured and predicted phases of these elements, in the same method. Most of those were relaxed by a learned potential and then loosely by DFT, which in a few left the potential's cell as it was.", "In our tests the cohesive energies of 22 transition metals missed by 0.4 eV per atom on average, and a compound carries its elements' errors in proportion.", "The states at the Fermi level are averaged over about 0.1 eV.", "A label such as Y1 counts that element's sites, in the structure's order.", "The formation energy is relative to hcp Y (ferromagnetic in r²SCAN, unlike the real metal; the moments lower that metal by about 40 meV per Y atom), fcc Cu and rhombohedral Sb.", "Our list of phases has no other structure of this formula, so none was compared."], "values": {"formation_energy_eV_per_atom": -0.487, "energy_above_hull_meV_per_atom": 1, "cohesive_energy_eV_per_atom": 4.35, "band_gap_eV": 0.0, "states_at_fermi_level_per_eV_per_atom": 0.88, "unenhanced_sommerfeld_coefficient_mJ_per_K2_per_mol_of_atoms": 2.08, "density_g_per_cm3": 5.7, "volume_Å3_per_atom": 25.27, "magnetic_order": "none", "formation_energy_with_spin_orbit_eV_per_atom": -0.487, "band_gap_with_spin_orbit_eV": 0.0, "states_at_fermi_level_with_spin_orbit_per_eV_per_atom": 0.88, "dimensions_of_bonding": 3, "is_polar": false, "nearest_neighbours_Å": {"Cu–Cu": 2.9, "Y–Cu": 2.91, "Y–Sb": 3.24}, "neighbours": {"Y1": "4 Cu at 3.10 Å, 2 Sb at 3.24 Å and 8 Y at 3.50 Å", "Y2": "3 Cu (2 at 2.91 and 1 at 3.01 Å), 2 Sb at 3.30 Å and 7 Y at 3.48 to 3.74 Å", "Cu": "1 Cu at 2.90 Å and 8 Y (4 at 2.91, 2 at 3.01 and 2 at 3.10 Å)", "Sb": "10 Y (2 at 3.24 and 8 at 3.30 Å)"}, "lowest_mixture_of_other_formulas": [{"formula": "Y5CuSb2", "space_group": "Pnma", "share_of_atoms": 0.5, "formation_energy_eV_per_atom": -0.795, "structure_is_by_analogy": true}, {"formula": "YCu", "space_group": "Pnma", "share_of_atoms": 0.375, "formation_energy_eV_per_atom": -0.242, "structure_is_from": "the Materials Project"}, {"formula": "Y", "share_of_atoms": 0.125}], "energy_above_that_mixture_meV_per_atom": 1}, "structure": {"cell": {"a": 7.904, "c": 12.945}, "sites": [["Y", "4c", 0, 0, 0], ["Y", "16l", 0.1555, 0.6555, 0.1409], ["Cu", "8h", 0.3701, 0.8701, 0], ["Sb", "4a", 0, 0, 0.25]], "relaxed_in": "r²SCAN", "before_relaxation": {"source": "a calculated one, made by putting other elements into a structure from the Materials Project or the Crystallography Open Database and relaxing it with the learned potential PET-OMat", "space_group": "I4/mcm", "cell": {"a": 7.904, "c": 12.952}, "sites": [["Y", "4c", 0, 0, 0], ["Y", "16l", 0.1556, 0.6556, 0.1413], ["Cu", "8h", 0.3701, 0.8701, 0], ["Sb", "4a", 0, 0, 0.25]]}}, "notes_on_the_results": {"notes": ["No lower state came from starting with parallel or opposed spins."]}, "run_times": {"relaxation_and_ground_state": ["The learned potential PET-MAD, first guess at the structure, which DFT may not use (16 atoms): 17 s on 4 vCPUs (AMD EPYC).", "r²SCAN single point, 8 runs (16 atoms): from 13 s (75 k-points, light settings) to 47 s (75 k-points, spin-polarised, light settings) on 4 vCPUs (AMD EPYC), summing to 3.6 min.", "r²SCAN single point, 3 runs (spin-polarised, light settings): from 17 s (16 atoms, 75 k-points) to 38 s (32 atoms, 64 k-points) on 16 vCPUs (AMD EPYC), summing to 75 s.", "r²SCAN relaxation (16 atoms, 5×5×5 k-mesh, 5 steps): 14 s on 16 vCPUs (AMD EPYC).", "r²SCAN single point with band energies (16 atoms, 5×5×5 k-mesh, bands at 70 k-points): 14 s on 16 vCPUs (AMD EPYC).", "r²SCAN single point with density of states (16 atoms, 75 k-points, 600-point k-mesh for the density of states): 14 s on 16 vCPUs (AMD EPYC).", "r²SCAN+SOC single point with density of states (16 atoms, 75 k-points, 600-point k-mesh for the density of states): 47 s on 16 vCPUs (AMD EPYC).", "Together these used 59 vCPU-minutes."]}}